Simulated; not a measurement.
{"formula": "NH4BPO4F", "space_group": "P2_13", "property": "elastic stiffness", "method": {"name": "r²SCAN, from the stresses under strains of about 1% with the atoms relaxed, at 0 K", "program": "dft", "known_error": "In our tests of r²SCAN on semiconductors and insulators without moments, the bulk modulus was typically 6% from the measured one (167 crystals), and the shear modulus 4%, mostly too high (57)."}, "notes": ["The constants are the independent ones, in Voigt's notation.", "The remaining notes are on the crystal's structure and ground state.", "The gap in r²SCAN is typically 20 to 30% too narrow, by our tests."], "structure": {"cell": {"a": 7.619}, "sites": [["N", "4a", 0.1187, 0.1187, 0.1187], ["H", "4a", 0.1959, 0.1959, 0.1959], ["H", "12b", -0.0104, 0.151, 0.1424], ["B", "4a", 0.3828, 0.3828, 0.3828], ["P", "4a", 0.8524, 0.8524, 0.8524], ["O", "4a", 0.7391, 0.7391, 0.7391], ["O", "12b", 0.0475, 0.7949, 0.8643], ["F", "4a", 0.4888, 0.4888, 0.4888]], "relaxed_in": "r²SCAN", "starting_structure": "a measured one from the Crystallography Open Database"}, "values": {"bulk_modulus_GPa": null, "shear_modulus_GPa": null, "young_modulus_GPa": null, "poisson_ratio": null, "elastically_stable": false, "elastic_constants_GPa": {"C11": 31.7, "C12": 62.4, "C44": 19.8}, "density_g_per_cm3": 2.15}, "measured": ["Measured: density 2.168 g/cm³ (cubic, X-ray density)."], "ground_state": {"method": "r²SCAN", "program": "dft", "energy_above_hull_meV_per_atom": 0, "magnetic_order": "none"}, "notes_on_the_results": {"notes": ["The crystal is mechanically unstable, and has no moduli: a strain in the proportions ε₁ = ε₂ = −0.5, ε₃ = 1 lowers its energy."]}, "run_times": {"this_property": ["r²SCAN relaxation in a fixed cell for the elastic constants, 3 runs (48 atoms, 54 k-points): from 12 s (1 step) to 61 s (8 steps) on 16 vCPUs (AMD EPYC), summing to 2.1 min."]}}